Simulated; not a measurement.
{"formula": "LiAlMo2O8", "space_group": "P-1", "property": "relaxed structure and formation energy", "method": {"name": "r²SCAN", "program": "dft", "known_error": "On oxides and halides in our tests, it missed measured formation enthalpies by 0.07 eV per atom and volumes by 1% on average. Its competing phases and elements may have used any of our builds. Put on one zero, their energies agreed within 0.13 meV per atom in nine of ten, but about one magnetic run in fifty ended in another state."}, "notes": ["The hull is built from a list of measured and predicted phases of these elements, in the same method. Most of those were relaxed by a learned potential and then loosely by DFT, which in a few left the potential's cell as it was.", "In our tests the cohesive energies of 22 transition metals missed by 0.4 eV per atom on average, and a compound carries its elements' errors in proportion.", "A label such as Mo1 counts that element's sites, in the structure's order.", "The formation energy is relative to bcc Li, fcc Al, bcc Mo and O₂ molecules.", "Our list of phases has no other structure of this formula, so none was compared.", "In a wide-gap oxide of Ti, V, Nb, Ta, Mo or W, the gap in r²SCAN is typically 0 to 15% below the measured edge of absorption, by our tests."], "values": {"formation_energy_eV_per_atom": -2.423, "energy_above_hull_meV_per_atom": 0, "cohesive_energy_eV_per_atom": 5.69, "band_gap_eV": 4.06, "gap_is_direct": false, "least_direct_gap_eV": 4.14, "density_g_per_cm3": 3.92, "volume_Å3_per_atom": 12.48, "magnetic_order": "none", "dimensions_of_bonding": 3, "is_polar": false, "nearest_neighbours_Å": {"Mo–O": 1.71, "Al–O": 1.86, "Li–O": 1.95}, "neighbours": {"Li": "6 O (5 at 1.95 to 2.20 and 1 at 2.73 Å)", "Al": "6 O at 1.86 to 1.93 Å [AlO₆ octahedron, angles 78 to 100°]", "Mo1": "4 O (1 at 1.74, 1 at 1.77 and 2 at 1.78 Å) [MoO₄ tetrahedron, angles 106 to 112°]", "Mo2": "5 O (4 at 1.71 to 1.88 and 1 at 2.45 Å) [1 more O at 2.58 Å]", "O1": "1 Mo at 1.71 Å and 2 Li at 1.95 and 2.73 Å", "O2 and O3": "1 Mo at 1.77 to 1.78 Å and 1 Al at 1.87 to 1.91 Å (Mo–O–Al 147 to 163°)", "O4 and O5": "1 Mo at 1.71 to 1.74 Å and 1 Li at 2.06 to 2.08 Å", "O6": "1 Mo at 1.78 Å, 1 Al at 1.93 Å and 1 Li at 2.16 Å", "O7": "2 Al at 1.86 and 1.93 Å and 1 Mo at 1.88 Å", "O8": "1 Al at 1.87 Å, 2 Mo at 1.87 and 2.45 Å and 1 Li at 2.20 Å"}, "shortest_distances_of_other_pairs_Å": {"Al–Al": 2.94, "Li–Al": 3.11, "Al–Mo": 3.19, "Li–Mo": 3.34, "Mo–Mo": 3.45, "Li–Li": 3.65}, "lowest_mixture_of_other_formulas": [{"formula": "Al2Mo3O12", "space_group": "Pbcn", "share_of_atoms": 0.708, "formation_energy_eV_per_atom": -2.462, "structure_is_from": "the Materials Project"}, {"formula": "Li2MoO4", "space_group": "R-3", "share_of_atoms": 0.292, "formation_energy_eV_per_atom": -2.323, "structure_is_from": "the Materials Project"}], "energy_above_that_mixture_meV_per_atom": -2}, "measured": ["Measured at an unlisted temperature: a = 6.670 Å, b = 7.100 Å, c = 7.250 Å, α = 90.00°, β = 111.00° and γ = 105.00° (Kristallografiya 15, 577, 1970; COD 1528087). The relaxed volume is 2.8% smaller. In the measured cell, the relaxed fractional coordinates put every atom within 0.29 Å of its measured place.", "Measured: density 3.81 g/cm³ (single crystal, X-ray density, X-ray diffraction).", "Measured: density 3.9 g/cm³ (single crystal).", "Measured: volume 12.83 Å³/atom (diffraction)."], "structure": {"cell": {"a": 6.626, "b": 7.024, "c": 7.184, "alpha": 90.93, "beta": 110.7, "gamma": 105.29}, "sites": [["Li", "2i", 0.2311, 0.0535, 0.2438], ["Al", "2i", 0.4089, 0.5995, 0.8243], ["Mo", "2i", 0.1776, 0.5322, 0.2855], ["Mo", "2i", 0.3328, 0.0771, 0.7893], ["O", "2i", 0.0912, 0.9854, 0.8361], ["O", "2i", 0.1202, 0.5536, 0.8433], ["O", "2i", 0.2514, 0.5396, 0.5477], ["O", "2i", 0.2498, 0.0762, 0.5356], ["O", "2i", 0.281, 0.774, 0.24], ["O", "2i", 0.3136, 0.3681, 0.2207], ["O", "2i", 0.4241, 0.3467, 0.8905], ["O", "2i", 0.4752, 0.8762, 0.8458]], "relaxed_in": "r²SCAN", "before_relaxation": {"source": "a measured one from the Crystallography Open Database", "space_group": "P-1", "cell": {"a": 6.67, "b": 7.1, "c": 7.25, "alpha": 90, "beta": 111, "gamma": 105}, "sites": [["Li", "2i", 0.213, 0.056, 0.202], ["Al", "2i", 0.4132, 0.6002, 0.8258], ["Mo", "2i", 0.1776, 0.5335, 0.2849], ["Mo", "2i", 0.3322, 0.0768, 0.793], ["O", "2i", 0.0913, 0.9839, 0.8441], ["O", "2i", 0.1171, 0.5559, 0.8445], ["O", "2i", 0.2351, 0.5422, 0.5435], ["O", "2i", 0.2443, 0.0763, 0.5381], ["O", "2i", 0.2664, 0.7742, 0.2317], ["O", "2i", 0.3075, 0.3686, 0.2205], ["O", "2i", 0.4165, 0.3456, 0.8896], ["O", "2i", 0.4717, 0.8766, 0.8493]]}}, "notes_on_the_results": {"notes": ["DFT reaches this structure both by itself and after a learned potential has taken the relaxation's first steps. No distortion of lower symmetry was looked for, except any that an order of spins or orbitals brings, so the crystal may be unstable against one.", "Through its 6 O, Li shares edges with 1 Li, 1 Al and 1 Mo, and corners with 5 Mo. Through its 6 O, Al shares edges with 1 Li, 1 Al and 1 Mo, and corners with 5 Mo. Through its 4 O, Mo1 shares corners with 2 Li and 3 Al. Through its 5 O, Mo2 shares edges with 1 Li, 1 Al and 1 Mo, and corners with 3 Li and 2 Al.", "The relaxed crystal is itself among the listed phases, one from the Materials Project, and the Materials Project or the COD lists a sample in its space group.", "No moments survive from a start with parallel spins.", "The band gap is indirect, from a point near k = (0.33, −0.52, 0.41) to a point near k = (0.38, 0.22, 0). The least direct gap lies at a point near k = (0.37, 0.22, 0.12). Here k is in the reciprocal axes of the conventional cell."]}, "run_times": {"relaxation_and_ground_state": ["The learned potential PET-MAD, first guess at the structure, which DFT may not use (24 atoms): 17 s on 4 vCPUs (AMD EPYC).", "r²SCAN single point, 3 runs (24 atoms): from 10 s (36 k-points, spin-polarised) to 14 s (144 k-points) on 16 vCPUs (AMD EPYC), summing to 34 s.", "r²SCAN relaxation, 2 runs (24 atoms, 7 steps): 10 s (3×3×3 k-mesh) and 11 s (36 k-points) on 16 vCPUs (AMD EPYC).", "r²SCAN single point with band energies, 3 runs (24 atoms, 36 k-points): from 9 s (bands at 30 k-points) to 15 s (bands at 156 k-points) on 16 vCPUs (AMD EPYC), summing to 37 s.", "Together these used 26 vCPU-minutes."]}}